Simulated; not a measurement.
{"formula": "NaAgPtF6", "space_group": "P-31c", "property": "Bader charges", "method": {"name": "r²SCAN, with Bader's analysis of the density", "program": "our DFT code", "known_error": "In our tests on over 100 crystals, our DFT code's and VASP's mean charges of an element differed by 0.01 e in the median, and by about 0.3 e at most, in perchlorates, where our DFT code's match a calculation with all the electrons."}, "notes": ["A Bader charge is not an oxidation state: in a salt it's usually smaller, and in an alloy it also counts how the atoms share the space.", "Our own script averages the atoms' charges, and gives any maximum of the density on a bond between two like atoms of a non-metal or metalloid to those atoms.", "The values leave out spin–orbit coupling.", "The remaining notes are on the crystal's structure and ground state.", "r²SCAN puts Cu's and Ag's filled d levels too high, so such a compound's gap is typically 1 to 2 eV too narrow, and can close."], "values": {"mean_charges_e": {"Na": 0.91, "Ag": 0.89, "Pt": 1.99, "F": -0.63}, "mean_basin_volumes_Å3": {"Na": 8.3, "Ag": 20.0, "Pt": 12.6, "F": 15.1}}, "structure": {"cell": {"a": 5.687, "c": 9.426}, "sites": [["Na", "2c", "1/3", "2/3", 0.25], ["Ag", "2b", 0, 0, 0], ["Pt", "2d", "2/3", "1/3", 0.25], ["F", "12i", 0.0449, 0.3818, 0.6358]], "relaxed_in": "r²SCAN", "starting_structure": "a calculated one from the Alexandria database"}, "ground_state": {"method": "r²SCAN", "program": "our DFT code", "energy_above_hull_meV_per_atom": 10, "magnetic_order": "none"}, "run_times": {"this_property": ["Our DFT code, r²SCAN single point with Bader charges (18 atoms, 196 k-points): 29 s on 4 vCPUs (Intel Xeon)."]}}